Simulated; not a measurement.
{"formula": "Ti3Ge", "space_group": "Cmcm", "property": "magnetic moments under pressure", "method": {"name": "r²SCAN, from cells of slightly less and more volume with the shape and atoms relaxed, at 0 K", "program": "dft", "known_error": "In our tests of r²SCAN on three strongly magnetic metals, the net moment's fall with pressure was within 12% of the measured one in two of them, but three times too small in YFe₂, and in 29 crystals whose d ln m/d ln V was 1 or more, another meta-GGA found no magnetic order in half, and typically differed by a factor of two in the rest."}, "caution": "The crystal's structure or ground state is in some doubt; see the notes after the results.", "structure": {"cell": {"a": 6.069, "b": 9.263, "c": 4.559}, "sites": [["Ti", "4c", 0, 0.1323, 0.25], ["Ti", "8g", 0.2243, 0.4026, 0.25], ["Ge", "4c", 0, 0.6712, 0.25]], "relaxed_in": "r²SCAN", "starting_structure": "a calculated one from the Open Quantum Materials Database"}, "values": {"log_moment_slope_with_log_volume": 11.8, "hydrostatic_bulk_modulus_GPa": 125}, "ground_state": {"method": "r²SCAN", "program": "dft", "energy_above_hull_meV_per_atom": 47, "magnetic_order": "antiferromagnetic", "kind_of_order_is_decided_in_this_method": false}, "notes_on_the_results": {"notes": ["With 2% less and more volume (steps of 0.02 in ln V), and the shape and atoms relaxed, in the same magnetic order, the pressure changes by +2.60 and −2.41 GPa, which is a bulk modulus of 125 GPa. Each 1% of volume changes a by 0.35%, b by 0.42% and c by 0.24%.", "The integral of the spin density's size, which is 0.29 μB per atom, changes by −25.57% when squeezed and by +21.44% when stretched, so d ln m/d ln V is 11.75.", "The remaining notes are on the crystal's structure and ground state.", "Another structure of this formula, one built by analogy in space group P4_2/n, lies 40 meV per atom below the crystal.", "Another structure of this formula, one from the Materials Project in space group I-4, lies 30 meV per atom below the crystal.", "The magnetic order is undecided, since the lowest states are too close to rank with confidence. Only some starts reach its moments, and DFT often gives such a metal moments that the real one lacks, so this one's may not be real."]}, "run_times": {"this_property": ["r²SCAN relaxation in a fixed cell, 8 runs (8 atoms, 672 k-points, spin-polarised): from 33 s (2 steps) to 70 s (5 steps) on 16 vCPUs (AMD EPYC), summing to 6.9 min."]}}